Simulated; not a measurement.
{"formula": "KCr2SnO8", "space_group": "P1", "property": "band gap", "method": {"name": "HSE06, without phonons or spin–orbit coupling, but for the values that name the coupling", "program": "dft", "known_error": "In our tests on 44 magnetic insulators of 3d metals, HSE06 missed the measured gap, mostly an edge of absorption, by 0.7 eV on average, and was usually too wide."}, "notes": ["Whether the gap is direct is judged in the zone of the magnetic cell, which is twice as large as the crystal's primitive cell and folds its bands.", "HSE06 can hold up moments and open a false gap in a compound that is really a metal, as many with one d electron or a mixed valence are.", "That is with the moments along c, and is only an estimate, since a magnet's band edges may be other states in the two methods.", "The remaining notes are on the crystal's structure and ground state.", "r²SCAN+U can choose the wrong magnetic order, or give one to a crystal that really has none.", "With a U, an order of the d orbitals can distort a crystal far more than it really does."], "structure": {"cell": {"a": 5.16, "b": 5.247, "c": 7.671, "alpha": 88.41, "beta": 88.91, "gamma": 61.38}, "sites": [["K", "1a", 0, 0, 0], ["Cr", "1a", 0.3282, 0.3424, 0.2663], ["Cr", "1a", 0.6399, 0.6619, 0.7353], ["Sn", "1a", 0.9847, 0.9975, 0.5114], ["O", "1a", 0.0763, 0.6676, 0.333], ["O", "1a", 0.2513, 0.0843, 0.3386], ["O", "1a", 0.2939, 0.7164, 0.6768], ["O", "1a", 0.3239, 0.3473, 0.0594], ["O", "1a", 0.6432, 0.7129, 0.9403], ["O", "1a", 0.6637, 0.9397, 0.6226], ["O", "1a", 0.6649, 0.2687, 0.3281], ["O", "1a", 0.9041, 0.3268, 0.6715]], "relaxed_in": "r²SCAN+U (U = 1 eV on Cr)", "starting_structure": "a calculated one from the Alexandria database"}, "values": {"band_gap_eV": 1.85, "gap_type": "indirect, but nearly direct", "least_direct_gap_eV": 1.87, "band_gap_with_spin_orbit_eV": 1.84, "sizes_of_the_largest_moments_within_atomic_spheres_μB": {"Cr": 0.74}}, "ground_state": {"method": "r²SCAN+U", "program": "dft", "energy_above_hull_meV_per_atom": 97, "band_gap_eV": 0.56, "band_gap_with_spin_orbit_eV": 0.55, "magnetic_order": "antiferromagnetic"}, "notes_on_the_results": {"notes": ["The gap with spin–orbit coupling is HSE06's, less the 0.01 eV that the coupling takes from the gap in r²SCAN+U on this structure.", "The remaining notes are on the crystal's structure and ground state.", "The crystal's relaxation began in space group P-3 with 12 atoms in the primitive cell, and didn't keep that symmetry."]}, "run_times": {"this_property": ["HSE06 single point with band energies (24 atoms, 24 k-points, bands at 6 k-points, spin-polarised): 1.8 min on 16 vCPUs (Intel Xeon)."]}}